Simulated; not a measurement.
{"formula": "AuInTe2", "space_group": "I-42m", "property": "band gap under pressure", "method": {"name": "r²SCAN+rVV10, from cells of slightly less and more volume with the shape and atoms relaxed, at 0 K", "program": "dft", "known_error": "In our tests of r²SCAN on nine mostly stiff crystals without moments, the gap's dE/d ln V was on average 1.0 eV from the measured one and its dE/dP 7 meV per GPa, though a soft crystal's error per GPa can be many times that."}, "notes": ["The slopes leave out spin–orbit coupling, which can change them.", "The remaining notes are on the crystal's structure and ground state.", "The gap in r²SCAN+rVV10 is typically 20 to 30% too narrow, by our tests."], "caution": "Some of these results are doubtful; see the notes after them.", "values": {"gap_slope_with_pressure_meV_per_GPa": 23.5, "gap_slope_with_log_volume_eV": -0.52, "least_direct_gap_slope_with_log_volume_eV": -0.44, "hydrostatic_bulk_modulus_GPa": 22.2}, "structure": {"cell": {"a": 6.231, "c": 13.747}, "sites": [["Au", "4e", 0, 0, 0.1033], ["In", "4d", 0, 0.5, 0.25], ["Te", "8i", 0.2084, 0.2084, 0.3784]], "relaxed_in": "r²SCAN+rVV10", "starting_structure": "a calculated one from the Open Quantum Materials Database"}, "ground_state": {"method": "r²SCAN+rVV10", "program": "dft", "energy_above_hull_meV_per_atom": 8, "band_gap_eV": 1.39, "band_gap_with_spin_orbit_eV": 1.33, "magnetic_order": "none"}, "notes_on_the_results": {"notes": ["With 2% less and more volume (steps of 0.02 in ln V), and the shape and atoms relaxed, the pressure changes by +0.47 and −0.42 GPa, which is a bulk modulus of 22.2 GPa. Each 1% of volume changes a by 0.25% and c by 0.51%.", "The r²SCAN+rVV10 gap changes by +8 meV when squeezed and by −13 meV when stretched, so dE/d ln V is −0.52 eV and dE/dP is 23.5 meV per GPa. The two sides differ, so that slope is rough.", "The least direct gap changes by +6 meV when squeezed and by −12 meV when stretched, so its dE/d ln V is −0.44 eV and its dE/dP is 20.0 meV per GPa. The two sides differ, so that slope is rough.", "A slope of under 1 eV in the volume is within the method's error, so even its sign is unsure."]}, "run_times": {"this_property": ["r²SCAN+rVV10 relaxation in a fixed cell, 7 runs (8 atoms, 147 k-points): from 8 s (1 step) to 17 s (5 steps) on 16 vCPUs (AMD EPYC), summing to 89 s.", "r²SCAN+rVV10 single point with band energies, 3 runs (8 atoms, 32 k-points, bands at 33 k-points): 19 s each on 4 vCPUs (AMD EPYC), summing to 57 s.", "Together these used 28 vCPU-minutes."]}}